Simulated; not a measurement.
{"formula": "BiBr2Cl", "space_group": "C2/m", "property": "refractive index and optical absorption", "method": {"name": "r²SCAN+rVV10 by independent particles, moved to HSE06's gap, without excitons, local fields, phonons or spin–orbit coupling", "program": "dft", "known_error": "In our tests on 54 crystals with direct gaps over 1.2 eV, it missed the refractive index measured below the gap by 3% on average, while Abbe numbers were about a quarter too high, and absorption near the edge was often only half the measured."}, "notes": ["Local fields would lower the index and the absorption most for light polarised perpendicular to its layers. In our tests on four layered semiconductors, that index less the one within the layers was 0.2 to 0.6 too high, so a large birefringence may be half the real one, and a small one many times too small or of the wrong sign. If p, d or f levels of Bi form a band edge, spin–orbit coupling mixes them, which can brighten a weak or forbidden transition, though not one that parity forbids, and can shrink the spread between polarisations.", "The onsets share the error of HSE06's gap. In our tests on 56 compounds of Tl, Pb or Bi, HSE06 without spin–orbit coupling missed the measured gap by 0.5 eV on average, and was usually too wide.", "Coordinates of k are in the reciprocal axes of the conventional cell.", "The remaining notes are on the crystal's structure and ground state.", "Without spin–orbit coupling, the gap in r²SCAN+rVV10 of a compound of Pb, Bi or Po can be far wider than the real one, as it is in PbTe and Bi₂Te₃.", "With spin–orbit coupling a gap in r²SCAN+rVV10 is usually too narrow, so it needn't be nearer the real one than the gap without."], "caution": "Some of these results are doubtful; see the notes after them.", "values": {"refractive_index_at_long_wavelengths": 2.19, "electronic_permittivity": 4.82, "refractive_index_at_589_nm": 2.31, "refractive_index_at_589_nm_by_polarisation": {"at 45° from c": 2.24, "along b": 2.29, "at 25° from a": 2.4}, "birefringence_at_long_wavelengths": 0.122, "birefringence_at_589_nm": 0.155, "abbe_number": 14, "onset_of_direct_absorption_at_1_per_μm_eV": 3.75, "onset_above_band_gap_eV": 0.15, "onset_of_direct_absorption_at_10_per_μm_eV": 4.14, "direct_absorption_at_589_nm_per_μm": 0, "efficiency_of_an_ideal_solar_cell_0.5_μm_thick_by_direct_absorption_percent": 0.4}, "structure": {"cell": {"a": 7.15, "b": 12.079, "c": 6.732, "beta": 110.19}, "sites": [["Bi", "4g", 0, 0.1661, 0], ["Br", "8j", 0.2465, 0.1671, 0.7414], ["Cl", "4i", 0.2235, 0, 0.2469]], "relaxed_in": "r²SCAN+rVV10", "starting_structure": "a calculated one, made by putting other elements into a structure from the Materials Project or the Crystallography Open Database and relaxing it with the learned potential PET-OMat"}, "ground_state": {"method": "r²SCAN+rVV10", "program": "dft", "energy_above_hull_meV_per_atom": 13, "magnetic_order": "none"}, "notes_on_the_results": {"notes": ["Every transition is moved up by 0.46 eV, which makes the least direct gap 3.71 eV, as in HSE06. The band gap in HSE06 is 3.60 eV, and without phonons nothing is absorbed between the two.", "The transition across r²SCAN+rVV10's least direct gap, at the zone-boundary point k = (0, 0, 0.5), is weak: its Kane energy 2|p|²/m is 0.93 eV, as a mean over polarisations. The first transition at that point whose mean Kane energy is 1 eV or more lies 0.52 eV higher.", "Some polarisation reaches 1 per μm at 3.71 eV, and at 4.02 eV all of them do, a spread of 0.31 eV. The first polarisation lies nearly perpendicular to the ab plane and the last along b, 90° apart.", "Up to 11 eV, the mean ε₂, smoothed by 0.1 eV, has a peak of 12 at 5.4 eV.", "Spin–orbit coupling, which is left out, narrows the least direct gap by 0.94 eV, and may move the onsets by as much. A solar cell's efficiency could be far from this one.", "The remaining notes are on the crystal's structure and ground state.", "Learned potentials relaxed some other structures of this formula and put them higher, and DFT didn't calculate them, so one may still be lower."]}, "run_times": {"this_property": ["HSE06 single point with band energies (8 atoms, 3×3×3 k-mesh, bands at 9 k-points): 12 s on 16 vCPUs (AMD EPYC).", "r²SCAN+rVV10 single point with independent-particle optics (8 atoms, 80 k-points, 84 bands, k·p interpolation between the k-points): 45 s on 4 vCPUs (Intel Xeon).", "r²SCAN+rVV10 single point with independent-particle optics (8 atoms, 80 k-points, 1 k-point for the optics, 20 empty bands): 26 s on 4 vCPUs (Intel Xeon).", "Together these used 7.9 vCPU-minutes."]}}